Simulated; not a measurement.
{"subject": "Segregation of Al in place of Cu to the coincidence interface of Al-terminated θ-CuAl2(001) with N-terminated WC-type TaN(0001)", "series": ["Guests in place of Cu at the coincidence interface of Al-terminated θ-CuAl2(001) with N-terminated WC-type TaN(0001), in which the guest changes", "Al in place of Cu at the interfaces of CuAl2 (θ phase), in which the other material or the faces that meet changes"], "method": "Plane-wave PAW r²SCAN, at a cutoff of 510 eV, with no spin–orbit coupling, zero-point energy or entropy. The periodic cell has 210 sites and one guest for every 1.08 nm² of the interface, 8.5 Å from its images. Its size is fixed, and its second interface, whose atoms are held, is 13.8 Å away across the CuAl2. The learned potential PET-MAD proposed forms at the interface from 42 starts. r²SCAN relaxed 6 of those forms, mostly the likeliest to be lowest. The perfect crystal, in a cell of 96 sites, was searched likewise. A guest beside a vacancy wasn't tried, and a large one may lie lower there. Nor was it tried on the sites of the TaN or inside that, where it may lie lower. Relaxations ran to 0.015 eV/Å, looser than the program's default, on 4 k-points with a Gaussian smearing of 0.25 eV. Each energy is a single point on 24 k-points, at a smearing of 0.15 eV, with a search for lower electronic states, extrapolated to no smearing. In those the program solves a few k-points and interpolates to the rest, which isn't its default, and the search's trials take a coarser mesh. The other cells' meshes are about as dense. The other methods are such single points on r²SCAN's lowest structures, scaled to their own volume of CuAl2: PBEsol (480 eV, lengths × 1.0011) and RPBE (480 eV, lengths × 1.0199). Neighbours are an element's atoms up to 1.25 times as far as its nearest. A Bader charge is left out where the program warned that the basins are ill-defined. A segregation energy is a form's energy less that of the guest's lowest form in the perfect crystal, so a negative one means that the interface binds it. Whether the guest would dissolve or precipitate isn't tested.", "known_errors": "In our tests on 6 cases at interfaces, twice the area moved the lowest segregation energy by 0.04 eV on average (8% of the mean size, and at most 0.11 eV), and the change in the work of separation by 0.07 eV on average (8% of the mean size, and at most 0.18 eV). Harder searches on other potentials found a form over 0.05 eV lower, in the bulk or at the interface, in none of 20 random cases, and on the faces in 4 of 20. None of those tests had a compound wire or SiO2. ", "lab_check": "Too few measurements could be compared to pass or fail our segregation energies at interfaces. Against the only one, a loosely measured enthalpy at Al's interface with Al₂O₃, r²SCAN bound the guest too weakly, by 57% of the measured size.", "clean_interface": {"method": "r²SCAN", "surface_cells_of_wire_and_partner": [3, 15], "angle_between_their_shortest_lattice_vectors_deg": 15.0, "wire_strain_percent": 0, "partner_principal_strains_percent": [0.1, -3.7], "wire_thickness_A": 13.8, "partner_thickness_A": 9.8, "wire_atoms_in_a_full_layer": 18, "wire_atoms_added_at_the_interface": 15, "wires_outer_layers": [{"atoms": 14, "spacing_from_the_partners_first_layer_A": 1.09}], "pairs_across_the_interface": {"Al-N": {"shortest_A": 1.87, "within_2.3_A": {"pairs_per_nm2": 38.9, "mean_A": 1.99}}, "Al-Ta": {"shortest_A": 2.94, "within_3.49_A": {"pairs_per_nm2": 38.9, "mean_A": 3.05}}, "Cu-N": {"shortest_A": 3.08}}, "work_of_separation_J_m2": 5.45, "parted_face": "The faces keep the interface's own arrangement or number of atoms, so they aren't both perfect.", "work_of_parting_one_layer_within_the_wire_J_m2": 2.54, "found_by": "learned potentials' searches over translations and the number of the wire's formula units, with the lowest forms relaxed in r²SCAN. The orientation and termination were chosen, and the interface was kept sharp.", "antisites": "The clean interface already has Cu on or near sites of the crystal's Al (2.6 to 3.2 Å from the plane) and Al on a site of the crystal's Cu (3.6 Å from the plane). Sites here are named by their atoms in the clean cell. So a guest or vacancy in such an atom's place is really on the other sublattice, and its binding includes that antisite's removal, while the other element in its place restores the crystal's order."}, "in_the_perfect_crystal": [{"form": "in place of Cu", "r²SCAN": {"site_without_the_guest": {"neighbours": "2 Cu at a mean 2.40 Å and 8 Al at a mean 2.56 Å", "Voronoi_volume_A3": 12.1}, "guest_to_neighbours_A": {"Cu": [2.37, 2.37], "Al": [2.66, 2.66, 2.66, 2.66, 2.66, 2.67, 2.67, 2.67]}, "guest_Voronoi_volume_A3": 13.3, "largest_move_of_the_host_A": 0.11, "guest_Bader_charge_e": 0.19}}], "at_the_interface": [{"form": "in place of Cu, 2.5 Å from the plane", "such_places_per_nm2": 0.93, "r²SCAN": {"site_without_the_guest": {"neighbours": "4 Cu at a mean 2.64 Å and 6 Al at a mean 2.58 Å", "Voronoi_volume_A3": 13.6}, "guest_off_that_site_A": 0.37, "guest_to_neighbours_A": {"Cu": [2.42, 2.57, 2.58, 2.6], "Al": [2.59, 2.59, 2.81, 2.83, 2.85, 3.19, 3.21]}, "guest_Voronoi_volume_A3": 14.9, "largest_move_of_the_host_A": 0.24, "segregation_energy_eV": -0.73}}, {"form": "in place of Cu, 2.6 Å from the plane", "such_places_per_nm2": 0.93, "r²SCAN": {"site_without_the_guest": {"neighbours": "2 Cu at a mean 2.56 Å and 9 Al at a mean 2.75 Å", "Voronoi_volume_A3": 14.2}, "guest_to_neighbours_A": {"Cu": [2.4, 2.63], "Al": [2.65, 2.68, 2.72, 2.8, 2.82, 2.86, 2.93, 2.96, 3.04, 3.06]}, "guest_Voronoi_volume_A3": 15.2, "largest_move_of_the_host_A": 0.16, "guest_Bader_charge_e": 0.13, "segregation_energy_eV": -0.6}}, {"form": "in place of Cu, 2.6 Å from the plane", "such_places_per_nm2": 0.93, "r²SCAN": {"site_without_the_guest": {"neighbours": "5 Al at a mean 2.56 Å, 4 Cu at a mean 2.56 Å and 3 N at a mean 3.68 Å", "Voronoi_volume_A3": 13.7}, "guest_to_neighbours_A": {"Cu": [2.45, 2.45, 2.54, 2.73], "Al": [2.54, 2.58, 2.7, 2.79, 2.85, 3.16], "N": [3.3, 3.95]}, "guest_Voronoi_volume_A3": 14.6, "largest_move_of_the_host_A": 0.16, "segregation_energy_eV": -0.56}}, {"form": "in place of Cu, 3.2 Å from the plane (the roomiest site)", "such_places_per_nm2": 0.93, "r²SCAN": {"site_without_the_guest": {"neighbours": "7 Al at a mean 2.63 Å and 2 Cu at a mean 2.51 Å", "Voronoi_volume_A3": 15.8}, "guest_off_that_site_A": 0.44, "guest_to_neighbours_A": {"Cu": [2.46, 2.52], "Al": [2.63, 2.7, 2.74, 2.78, 2.93, 3.02, 3.05, 3.06, 3.08]}, "guest_Voronoi_volume_A3": 17.4, "largest_move_of_the_host_A": 0.18, "segregation_energy_eV": -0.55}}, {"form": "in place of Cu, 2.5 Å from the plane", "such_places_per_nm2": 0.93, "r²SCAN": {"site_without_the_guest": {"neighbours": "7 Al at a mean 2.57 Å and 3 Cu at a mean 2.66 Å", "Voronoi_volume_A3": 13.5}, "guest_to_neighbours_A": {"Cu": [2.5, 2.57, 2.81], "Al": [2.61, 2.66, 2.74, 2.77, 2.78, 2.79, 2.81, 3.1]}, "guest_Voronoi_volume_A3": 14.9, "largest_move_of_the_host_A": 0.25, "segregation_energy_eV": -0.53}}, {"form": "in place of Cu, 2.5 Å from the plane (the tightest site)", "such_places_per_nm2": 0.93, "r²SCAN": {"site_without_the_guest": {"neighbours": "6 Al at a mean 2.54 Å, 3 Cu at a mean 2.50 Å and 1 N at a mean 3.08 Å", "Voronoi_volume_A3": 12.8}, "guest_to_neighbours_A": {"Cu": [2.42, 2.45, 2.5], "Al": [2.5, 2.59, 2.61, 2.65, 2.97, 3.0], "N": [3.31, 4.04, 4.09]}, "guest_Voronoi_volume_A3": 14.3, "largest_move_of_the_host_A": 0.29, "segregation_energy_eV": -0.14}}], "lowest_form": {"segregation_energy_eV": {"r²SCAN": -0.73, "PBEsol": -0.74, "RPBE": -0.59}, "agreement": "The methods agree on the sign. In r²SCAN, PBEsol and RPBE the interface binds the guest. They span 0.15 eV, or 20% of the largest."}, "cohesion": {"method": "The cell is parted between its two materials by 13 Å of vacuum, with a dipole correction, and relaxed. The change in the work of separation is the guest's energy on the faces less that in its lowest form at the interface (Rice and Wang's measure), so a positive one strengthens it and a negative one embrittles it. This is ideal brittle parting, with no plasticity, and it matters only as far as the guest gathers there. r²SCAN relaxed 7 of the potential's forms on the faces. The two materials stay joined at the cell's second interface.", "lab_check": "This sort missed its lab check, of the sign of a guest's effect on adhesion. With the guest in the lowest form that counted on either face, r²SCAN (in some cases r²SCAN+rVV10) had the right sign in 12 of 13 cases where it lowers a measured adhesion, and in 6 of 11 where it raises one (3 of 11 before we found values on oxides' faces unsound, and stopped counting them). With the guest kept on the wire's face those were 9 of 13 and 9 of 11. Most of the measurements are loose, and a bare face can be far more reactive than a real one.", "doubts": ["Some of these results are doubtful; see the notes after them."], "with_the_guest_on_the_face_of_the_wire": {"form": "in place of Cu, 1.7 Å beneath the outermost plane of the face of CuAl2", "r²SCAN": {"site_without_the_guest": {"neighbours": "6 Al at a mean 2.73 Å and 4 Cu at a mean 2.57 Å", "Voronoi_volume_A3": 15.4}, "guest_off_that_site_A": 0.39, "guest_to_neighbours_A": {"Cu": [2.51, 2.58, 2.61, 2.85], "Al": [2.74, 2.79, 2.83, 2.85, 3.0, 3.13, 3.2, 3.24]}, "guest_Voronoi_volume_A3": 18.4, "largest_move_of_the_host_A": 0.43, "guest_Bader_charge_e": 0.88, "change_in_work_function_eV": -0.03, "segregation_energy_eV": -0.79}, "change_in_work_of_separation_eV_per_guest": {"r²SCAN": -0.07, "PBEsol": -0.06, "RPBE": -0.05}, "at_this_coverage": {"r²SCAN": {"J_m2": -0.01, "percent_of_the_clean_work": -0.2}}, "agreement": "In r²SCAN and PBEsol it lowers the work of this parting, which may not be the easiest. In RPBE the value is within 0.05 eV of zero. They span 0.02 eV, or 29% of the largest."}, "with_the_guest_on_the_face_of_the_other_material": "No form there counted, so there's no value, though that parting may be the easier one.", "notes_on_the_results": {"doubts": ["The clean CuAl2 parts more easily within itself, so this isn't where the joint would break, and its own atoms may also gain by staying on the other face.", "So its faces are metastable, and the value of a guest that disturbs them is unsure by up to about 1.4 eV."]}}, "structure": {"about": "The lowest form at the interface, relaxed in r²SCAN, in Å, from the guest outwards. The interface is normal to z.", "cell": [[6.001, 6.001, 0.0], [-12.001, 6.001, 0.0], [1.585, -1.301, 23.64]], "atoms": "Al 0.00 0.00 0.00; Cu -2.08 0.46 -1.16; Cu 1.91 1.71 0.25; Cu 2.41 -0.90 0.18; Al 1.31 0.29 2.21; Al -0.18 -0.49 -2.54; Cu -0.94 2.41 0.21; Al -0.80 -1.64 2.14; Al 0.50 -2.78 -0.18; Al -1.50 1.04 2.19; Al -2.38 -2.12 -0.11; Al 1.88 1.35 -2.22; N 0.09 1.48 3.28; N 0.87 -1.32 3.24; Al -1.27 2.56 -2.33; Al 0.92 3.51 -0.94; Al 0.56 3.05 2.12; N -1.87 -0.48 3.28; Al 2.04 -2.48 2.16; Al 2.82 -1.47 -2.23; Al -3.37 2.20 -0.02; Al -3.08 -1.46 -2.55; Al -1.17 -3.35 -2.35; Cu -2.18 0.56 -3.63; Cu -4.34 -0.22 -0.49; Al 4.27 0.92 -0.26; Cu 0.85 -2.45 -3.55; N 2.90 0.68 3.26; Al 3.22 2.36 2.19; Al 3.19 -3.32 -0.08; Al 4.06 -0.52 2.12; Ta -0.33 -0.11 4.72; N -1.14 -3.30 3.20; N -2.72 2.28 3.25; Al -0.11 1.49 -4.60; Al -2.21 3.79 2.11; Al 0.02 -4.46 2.08; Al 1.82 -0.34 -4.57; Cu 0.84 3.49 -3.45; Al -4.22 1.49 -2.45; Cu 3.89 0.58 -3.39; Al -1.18 -1.50 -4.85; Al -4.36 1.83 2.26; Cu 5.05 -1.51 0.07; Al 1.82 -4.38 -2.40; N 3.67 -2.11 3.23; Ta 1.67 1.89 4.72; Ta 2.47 -0.91 4.71; N -0.71 4.27 3.24; N 1.65 -4.11 3.20; Ta 0.45 -2.90 4.69; Ta -1.13 2.69 4.72; Ta -2.36 -2.08 4.66; Cu -3.18 4.67 0.14; Ta -3.14 0.68 4.68; N -3.96 -2.56 3.29; N -4.79 0.34 3.31; Al -3.14 4.58 -2.38; Al 2.89 2.55 -4.69; Al -3.09 2.61 -4.74; Al 4.86 -3.28 2.12; Al -6.11 1.53 -0.03; Cu -5.07 3.57 -1.15; Al 5.85 -0.43 -2.32; Al 4.81 -3.37 -2.34; N 0.86 -1.31 6.13; N 0.06 1.50 6.16; Al -4.27 -0.41 -4.67; Al 2.86 -5.32 2.05; Cu -2.13 0.64 -6.02; N -1.95 -0.50 6.13; N 5.67 -0.09 3.19; Al -1.18 4.46 -4.65; Cu 0.84 -2.28 -6.09; Ta 4.47 1.10 4.69; Al 2.78 -3.49 -4.87; Al -6.20 -0.39 -2.36; Al -6.27 -0.10 2.23; Al 4.74 -1.54 -4.55; Cu -6.71 -0.98 0.10; Ta 3.26 -3.71 4.68; N 2.87 0.70 6.14; Cu 0.85 3.38 -5.96; Al 0.17 0.06 -7.00; Ta -3.93 3.50 4.69; N -1.15 -3.30 6.13; Ta -5.12 -1.31 4.67; N -2.74 2.29 6.14; Cu 3.93 0.66 -5.90; Al 7.12 0.36 -0.16; Cu -5.14 3.58 -3.56; Ta 5.27 -1.70 4.68; Al 6.88 -1.29 2.06; N 4.44 -4.91 3.19; N 3.66 -2.11 6.11; N -0.74 4.30 6.14; Al 3.13 -1.46 -6.70; N 1.65 -4.11 6.11; Ta -0.34 -0.10 7.60; Al -3.12 -1.48 -6.80; Al -1.28 2.74 -7.08; N -3.94 -2.50 6.14; Al 5.93 1.56 -4.68; Ta -5.95 1.51 4.70; N -4.74 0.30 6.13; N 6.47 -2.88 3.18; Al -6.09 1.46 -4.62; Ta 1.66 1.90 7.61; Ta 2.46 -0.90 7.58; Ta 0.45 -2.91 7.58; Ta -1.14 2.70 7.61; Al -1.06 -3.48 -7.31; Ta -2.34 -2.10 7.59; Al 2.32 1.71 -7.72; Ta -3.14 0.69 7.61; N 5.66 -0.10 6.12; Cu -8.24 0.58 -1.14; Cu -5.08 3.50 -5.94; Al -3.89 1.86 -7.42; Ta 7.26 0.30 4.67; Cu -1.94 0.48 -8.46; Ta 4.46 1.10 7.59; Al 1.66 -3.38 -8.10; Cu -8.19 0.59 -3.59; Cu 2.01 -0.69 -8.74; Al 6.04 -0.31 -6.69; N 4.45 -4.91 6.12; Ta 3.26 -3.71 7.56; Cu -0.23 -1.62 -8.88; N 8.47 -0.91 3.22; Al -5.95 -0.42 -6.90; N 0.85 -1.31 9.00; N 0.06 1.50 9.04; Al 7.87 -0.41 -4.73; Cu 0.61 3.50 -8.50; Ta -3.94 3.49 7.58; Ta -7.94 -0.51 4.68; N -1.95 -0.50 9.04; Ta -5.14 -1.30 7.60; N 6.46 -2.89 6.12; Ta 5.26 -1.70 7.58; Al -3.25 4.73 -7.46; Cu 4.36 0.20 -8.41; N 2.87 0.70 9.01; Cu -2.62 -2.24 -8.90; N -1.15 -3.31 9.01; N -2.73 2.28 9.04; Ta -5.94 1.49 7.59; Cu -4.32 -0.34 -8.77; N 3.65 -2.10 8.99; N 1.65 -4.10 8.99; N -0.74 4.30 9.04; Cu -8.09 0.41 -6.00; N -3.95 -2.50 9.04; Al -7.16 2.53 -6.82; N -4.75 0.30 9.04; Al 4.14 -2.28 -9.06; Al -1.32 2.45 -9.94; N 8.46 -0.90 6.12; Ta 7.26 0.29 7.58; Ta -0.33 -0.09 10.51; N 5.66 -0.10 9.02; Cu -5.37 3.79 -8.37; Al 0.87 0.37 -10.63; Ta 2.44 -0.90 10.43; Ta 1.65 1.88 10.51; Cu -3.81 1.70 -9.99; Ta 0.47 -2.90 10.47; Al -6.07 1.37 -8.99; Ta -1.12 2.68 10.55; Ta -2.35 -2.10 10.50; Al -2.26 -0.33 -10.74; Ta -7.94 -0.51 7.59; Ta -3.14 0.68 10.57; Al 1.66 -2.38 -10.66; N 4.45 -4.90 9.00; Cu 7.02 0.34 -8.80; Al -1.42 -3.20 -10.75; Al 1.63 3.52 -10.74; N 6.44 -2.89 9.00; Ta 4.47 1.07 10.50; Ta 3.24 -3.70 10.41; Al -0.69 5.06 -10.33; Ta -3.94 3.47 10.46; Ta -5.14 -1.30 10.52; N -0.71 0.00 -11.78; Ta 5.22 -1.69 10.52; Al 5.21 -0.05 -10.76; N 1.28 1.95 -11.74; Cu -8.49 0.96 -8.41; N 1.98 -0.81 -11.82; N 0.09 -2.81 -11.80; Ta -5.97 1.54 10.48; N -2.71 -2.01 -11.72; N -1.51 2.81 -11.79; N -3.47 0.76 -11.78; N 8.46 -0.91 9.00; N 4.15 1.22 -11.74; Al -3.97 5.13 -10.71; Cu -5.95 3.18 -10.61; N 2.80 -3.54 -11.80; Ta 7.29 0.28 10.48; N -5.50 -1.25 -11.76; N -4.31 3.64 -11.78; N -2.31 5.62 -11.57; Ta -7.98 -0.49 10.50; Al -8.05 1.40 -10.78; N -6.44 1.62 -11.82; N 6.86 0.32 -11.76; N 6.44 -2.84 11.80"}, "run_times": ["relaxations with the learned potential PET-MAD, which propose the guest's sites, 3 runs (96 to 210 atoms): 76 to 829 s each on 16 vCPUs (AMD EPYC).", "r²SCAN relaxation, 2 runs (96 atoms): 94 to 129 s each on 8 vCPUs (AMD EPYC, Intel Xeon).", "r²SCAN single point, with a search for lower electronic states, in the DFT code, 2 runs (96 atoms): 359 to 1,517 s each on 8 vCPUs (AMD EPYC, Intel Xeon).", "PBEsol stresses of the perfect crystal, for its lattice, in the DFT code (6 atoms): 51 s on 16 vCPUs (AMD EPYC).", "PBEsol single point, with a search for lower electronic states, in the DFT code, 2 runs (96 atoms): 186 to 201 s each on 8 vCPUs (AMD EPYC, Intel Xeon).", "RPBE stresses of the perfect crystal, for its lattice, in the DFT code (6 atoms): 49 s on 16 vCPUs (AMD EPYC).", "RPBE single point, with a search for lower electronic states, in the DFT code, 2 runs (96 atoms): 235 to 646 s each on 8 vCPUs (AMD EPYC, Intel Xeon).", "r²SCAN relaxation, 6 runs (210 atoms): 14 to 51 s each on one H100.", "r²SCAN relaxation, 17 runs (210 atoms): 231 to 2,445 s each on 16 vCPUs (AMD EPYC, AMD EPYC 9755, Intel Xeon, Intel Xeon 6975P-C).", "r²SCAN single point, with a search for lower electronic states, in the DFT code, 3 runs (210 atoms): 59 to 166 s each on one H100.", "r²SCAN single point, with a search for lower electronic states, in the DFT code, 6 runs (210 atoms): 1,529 to 2,681 s each on 16 vCPUs (Intel Xeon).", "PBEsol single point, with a search for lower electronic states, in the DFT code (210 atoms): 807 s on 16 vCPUs (AMD EPYC).", "PBEsol single point, with a search for lower electronic states, in the DFT code, 3 runs (210 atoms): 38 to 66 s each on one H100.", "RPBE single point, with a search for lower electronic states, in the DFT code (210 atoms): 937 s on 16 vCPUs (Intel Xeon).", "RPBE single point, with a search for lower electronic states, in the DFT code, 3 runs (210 atoms): 44 to 84 s each on one H100."]}